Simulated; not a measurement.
{"formula": "Zr2V2GeSi", "space_group": "P4mm", "property": "magnetic ground state among collinear orders", "method": {"name": "r²SCAN", "program": "dft", "known_error": "On metals of V to Ni other than oxides and halides in our tests, it told rightly whether a magnet has a net moment or is an antiferromagnet in 82 of 96, made strong magnets' net moments 14% too large on average, and gave moments to 13 of 22 that have no magnetic order. Its competing phases and elements may have used one too. Put on one zero, their energies agreed within 0.13 meV per atom in nine of ten, but about one magnetic run in fifty ended in another state."}, "notes": ["The moments are spins alone, and a site's is that within a sphere whose radius is about 0.4 of its atom's shortest bond.", "Plain r²SCAN's moments in the antiferromagnetic metals that we tested were about right where the measured ones are large, but 1 to 2 μB too high where those are about 2 μB or less. Plain r²SCAN also gives moments, small or large, to many metals that have no magnetic order."], "caution": "Some of these results are doubtful; see the notes after them.", "structure": {"cell": {"a": 3.702, "c": 7.288}, "sites": [["Zr", "1a", 0, 0, 0], ["Zr", "1b", 0.5, 0.5, 0.2794], ["V", "2c", 0.5, 0, 0.6468], ["Ge", "1a", 0, 0, 0.3957], ["Si", "1b", 0.5, 0.5, 0.889]], "relaxed_in": "r²SCAN", "starting_structure": "a calculated one from the Open Quantum Materials Database"}, "values": {"magnetic_order": "antiferromagnetic", "kind_of_order_is_decided_in_this_method": false, "net_moment_μB_per_formula_unit": 0.0, "site_moments_μB": {"V": [0.66, -0.66]}, "list_of_orders": [{"order": "the ground state's order (spins opposed in all of the V–V pairs at 2.61 Å and all at 7.28 Å)", "energy_meV_per_magnetic_atom": -6.3}, {"order": "spins opposed in all of the V–V pairs at 2.61 Å and none at 7.28 Å (0.5 μB on V)", "energy_meV_per_magnetic_atom": -0.3}, {"order": "no moments", "energy_meV_per_magnetic_atom": 0}]}, "ground_state": {"method": "r²SCAN", "program": "dft", "energy_above_hull_meV_per_atom": 0}, "notes_on_the_results": {"notes": ["By their coarse meshes of k-points, the list's energies can be several meV off.", "The magnetic order is undecided, since the lowest states are too close to rank with confidence. The values are for one of them. Spins are opposed in all of the V–V pairs at 2.62 Å and in none at 3.70 Å. Only some starts reach its moments, and DFT often gives such a metal moments that the real one lacks, so this one's may not be real.", "This is the lowest state found from ten collinear starts. The list's distances and energies, per V, are from rougher runs with fewer k-points, on the structure relaxed from parallel spins. With the two compared states relaxed and with the full k-points, this state lies 3.4 meV per V below the state without moments."]}}